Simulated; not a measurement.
{"formula": "Y2IrO6", "space_group": "P2_1/c", "property": "magnetic ground state among collinear orders", "method": {"name": "r²SCAN", "program": "dft", "known_error": "On insulators without a U in our tests, it told rightly whether a magnet has a net moment or is an antiferromagnet in 124 of 135, missed measured ordered moments by 0.4 μB on average, and gave an order to 9 of 22 that really have none. Its competing phases and elements may have used one too. Put on one zero, their energies agreed within 0.13 meV per atom in nine of ten, but about one magnetic run in fifty ended in another state."}, "notes": ["The moments are spins alone, and a site's is that within a sphere whose radius is about 0.4 of its atom's shortest bond. That holds only a third to three quarters of a 4d or 5d ion's spin.", "A label such as O1 counts that element's sites, in the structure's order.", "The values with spin–orbit coupling rest on a further run, with no atom moved and the spins started along c. All the others leave it out.", "The magnetic orders were compared without spin–orbit coupling, which is strong on Ir, and can change which is lowest."], "caution": "Some of these results are doubtful; see the notes after them.", "structure": {"cell": {"a": 5.304, "b": 5.824, "c": 8.869, "beta": 121.13}, "sites": [["Y", "4e", 0.2963, 0.0884, 0.7573], ["Ir", "2a", 0, 0, 0], ["O", "4e", 0.0809, 0.0678, 0.2321], ["O", "4e", 0.2326, 0.7229, 0.0841], ["O", "4e", 0.3506, 0.1664, 0.0524]], "relaxed_in": "r²SCAN", "starting_structure": "a calculated one from the Alexandria database"}, "values": {"magnetic_order": "antiferromagnetic", "kind_of_order_is_decided_in_this_method": true, "net_moment_μB_per_formula_unit": 0.0, "site_moments_μB": {"Ir": [1.13, -1.13], "O1": [0.17, -0.17], "O2": [0.18, -0.18], "O3": [0.17, -0.17]}, "with_spin_orbit": {"sizes_of_spin_moments_μB": {"Ir": 1.06, "O": 0.16}}, "without_it_on_the_same_k_points": {"sizes_of_spin_moments_μB": {"Ir": 1.13, "O": 0.17}}, "list_of_orders": [{"order": "the ground state's order (spins opposed in 2/3 of the Ir–Ir pairs at 5.30 Å, all at 5.65 Å and none at 5.82 Å)", "energy_meV_per_magnetic_atom": -30}, {"order": "spins opposed in all of the Ir–Ir pairs at 5.30 Å, none at 5.65 Å and none at 5.82 Å", "energy_meV_per_magnetic_atom": -26}, {"order": "spins opposed in 2/3 of the Ir–Ir pairs at 5.30 Å, half at 5.65 Å and all at 5.82 Å", "energy_meV_per_magnetic_atom": -23}, {"order": "spins opposed in 2/3 of the Ir–Ir pairs at 5.30 Å, half at 5.65 Å and none at 5.82 Å", "energy_meV_per_magnetic_atom": -22}, {"order": "parallel spins", "energy_meV_per_magnetic_atom": 0}]}, "ground_state": {"method": "r²SCAN", "program": "dft", "energy_above_hull_meV_per_atom": 38}, "notes_on_the_results": {"notes": ["By their coarse meshes of k-points, the list's energies can be several meV off.", "Spins are opposed in 2/3 of the Ir–Ir pairs at 5.30 Å and in all at 5.65 Å. The spins form alternating (001) layers, 3.8 Å apart.", "This is the lowest state found from nine collinear starts. The list's distances and energies, per Ir, are from rougher runs with fewer k-points, on the structure relaxed from parallel spins. With the full k-points, and relaxed only where that promised a gain, this state lies 30 meV per Ir below parallel spins. Relaxing this order promised next to no gain, so its structure is the one to which the parallel start relaxed. The list leaves out further states, from −18.2 up.", "Without a U, the gap in r²SCAN of a compound with moments on an open d shell can be several times too narrow."]}}